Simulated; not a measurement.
{"formula": "Na2RuO4", "space_group": "P2_1/c", "property": "relaxed structure and formation energy", "method": {"name": "r²SCAN", "program": "dft", "known_error": "On oxides and halides in our tests, it missed measured formation enthalpies by 0.07 eV per atom and volumes by 1% on average. Its competing phases and elements may have used any of our builds. Put on one zero, their energies agreed within 0.13 meV per atom in nine of ten, but about one magnetic run in fifty ended in another state."}, "notes": ["The hull is built from a list of measured and predicted phases of these elements, in the same method. Most of those were relaxed by a learned potential and then loosely by DFT, which in a few left the potential's cell as it was.", "In our tests the cohesive energies of 22 transition metals missed by 0.4 eV per atom on average, and a compound carries its elements' errors in proportion.", "A label such as Na1 counts that element's sites, in the structure's order.", "The formation energy is relative to bcc Na, hcp Ru and O₂ molecules.", "The calculation leaves out spin–orbit coupling, which is strong on Ru, and can change or remove the moments, and with them the order and any gap.", "r²SCAN can choose the wrong magnetic order, or give one to a crystal that really has none."], "caution": "Some of these results are doubtful; see the notes after them.", "values": {"formation_energy_eV_per_atom": -1.469, "energy_above_hull_meV_per_atom": 0, "cohesive_energy_eV_per_atom": 4.3, "band_gap_eV": 1.17, "gap_is_direct": true, "least_direct_gap_eV": 1.17, "density_g_per_cm3": 3.98, "volume_Å3_per_atom": 12.58, "magnetic_order": "antiferromagnetic", "kind_of_order_is_decided_in_this_method": true, "net_moment_μB_per_formula_unit": 0.0, "dimensions_of_bonding": 3, "is_polar": false, "nearest_neighbours_Å": {"Ru–O": 1.76, "Na–O": 2.32}, "neighbours": {"Na1": "7 O (6 at 2.33 to 2.52 and 1 at 3.07 Å) and 1 Na at 3.00 Å [2 more O at 3.57 to 3.64 Å]", "Na2 and Na3": "7 O at 2.32 to 2.81 Å [more O from 3.36 Å]", "Na4": "7 O at 2.39 to 3.00 Å and 1 Na at 2.94 Å [1 more O at 3.20 Å]", "Ru1 and Ru2": "5 O at 1.76 to 1.99 Å [RuO₅ trigonal bipyramid]", "O1 and O6": "1 Ru at 1.76 Å and 3 Na at 2.32 to 2.62 Å", "O2": "2 Ru at 1.97 and 1.98 Å (125° apart) and 3 Na (1 at 2.33, 1 at 2.40 and 1 at 2.81 Å)", "O3 and O5": "1 Ru at 1.78 to 1.79 Å and 4 Na at 2.37 to 2.62 Å", "O4": "1 Ru at 1.77 Å and 4 Na (3 at 2.36 to 2.49 and 1 at 3.07 Å)", "O7": "2 Ru at 1.99 Å (123° apart) and 3 Na (1 at 2.39, 1 at 2.48 and 1 at 2.49 Å)", "O8": "1 Ru at 1.76 Å and 4 Na at 2.38 to 3.00 Å"}, "shortest_distances_of_other_pairs_Å": {"Na–Ru": 3.21, "Ru–Ru": 3.51}, "lowest_mixture_of_other_formulas": [{"formula": "Na3RuO4", "space_group": "C2/m", "share_of_atoms": 0.571, "formation_energy_eV_per_atom": -1.598, "structure_is_from": "the Materials Project"}, {"formula": "NaRuO3", "space_group": "R-3", "share_of_atoms": 0.357, "formation_energy_eV_per_atom": -1.409, "structure_is_from": "our own calculations"}, {"formula": "O2", "space_group": "C2/m", "share_of_atoms": 0.071, "formation_energy_eV_per_atom": -0.028, "structure_is_from": "the Materials Project"}], "energy_above_that_mixture_meV_per_atom": -51}, "measured": ["Measured at 293 K: a = 10.710 Å, b = 7.036 Å, c = 10.873 Å and β = 119.18° (Shikano et al., Inorganic Chemistry, 2003; COD 4310360). The relaxed volume is 1.5% smaller. In the measured cell, the relaxed fractional coordinates put every atom within 0.15 Å of its measured place.", "Measured: volume 12.79 Å³/atom (diffraction)."], "structure": {"cell": {"a": 10.635, "b": 7.013, "c": 10.838, "beta": 119.37}, "sites": [["Na", "4e", 0.1489, 0.0823, 0.0795], ["Na", "4e", 0.1946, 0.5431, 0.0897], ["Na", "4e", 0.3125, 0.0153, 0.9132], ["Na", "4e", 0.3441, 0.5011, 0.899], ["Ru", "4e", 0.0003, 0.2432, 0.7514], ["Ru", "4e", 0.4983, 0.7265, 0.7514], ["O", "4e", 0.0176, 0.1448, 0.6115], ["O", "4e", 0.0211, 0.5082, 0.3423], ["O", "4e", 0.1605, 0.1877, 0.407], ["O", "4e", 0.1732, 0.7371, 0.2642], ["O", "4e", 0.3362, 0.2231, 0.7532], ["O", "4e", 0.3345, 0.6388, 0.6126], ["O", "4e", 0.4513, 0.525, 0.1503], ["O", "4e", 0.493, 0.6832, 0.4]], "relaxed_in": "r²SCAN", "before_relaxation": {"source": "a measured one from the Crystallography Open Database", "space_group": "P2_1/c", "cell": {"a": 10.71, "b": 7.036, "c": 10.873, "beta": 119.18}, "sites": [["Na", "4e", 0.149, 0.0636, 0.0856], ["Na", "4e", 0.1944, 0.5406, 0.0894], ["Na", "4e", 0.3083, 0.0137, 0.9122], ["Na", "4e", 0.3469, 0.5059, 0.9021], ["Ru", "4e", 0.0002, 0.2441, 0.7512], ["Ru", "4e", 0.4994, 0.7311, 0.7517], ["O", "4e", 0.0196, 0.1504, 0.6113], ["O", "4e", 0.0345, 0.5062, 0.3468], ["O", "4e", 0.1591, 0.1805, 0.4015], ["O", "4e", 0.1706, 0.7472, 0.2588], ["O", "4e", 0.3346, 0.2279, 0.7499], ["O", "4e", 0.3372, 0.6449, 0.6121], ["O", "4e", 0.453, 0.5202, 0.1498], ["O", "4e", 0.493, 0.6779, 0.3982]]}}, "notes_on_the_results": {"notes": ["DFT reaches this structure both by itself and after a learned potential has taken the relaxation's first steps. No distortion of lower symmetry was looked for, except any that an order of spins or orbitals brings, so the crystal may be unstable against one.", "Through its 7 O, each Na shares faces with 1 to 2 Na, edges with 3 to 4 Na and 2 to 3 Ru, and corners with 5 to 7 Na and 3 to 4 Ru. Through its 5 O, each Ru shares edges with 5 Na, and corners with 7 Na and 2 Ru (Ru–O–Ru 123 to 125°).", "Learned potentials relaxed some other structures of this formula and put them higher, and DFT didn't calculate them, so one may still be lower. The nearest are in space groups Cmcm and P-62m, and are estimated to lie about 55 and 60 meV per atom higher.", "The relaxed crystal is itself among the listed phases, one from the Materials Project, and the Materials Project or the COD lists a sample in its space group.", "The band gap is direct, at Γ.", "Without a U, the gap in r²SCAN of a compound with moments on an open d shell can be several times too narrow."]}, "run_times": {"relaxation_and_ground_state": ["The learned potential PET-MAD, first guess at the structure, which DFT may not use (56 atoms): 20 s on 4 vCPUs (AMD EPYC).", "r²SCAN single point, 61 runs: from 11 s (56 atoms, 24 k-points, light settings) to 63 s (56 atoms, 60 k-points, spin-polarised) on 16 vCPUs (AMD EPYC), summing to 35 min.", "r²SCAN relaxation, 4 runs (56 atoms, spin-polarised): from 38 s (16 k-points, 5 steps) to 94 s (24 k-points, 6 steps) on 16 vCPUs (AMD EPYC), summing to 4.0 min.", "r²SCAN single point with band energies, 2 runs (56 atoms, 60 k-points, spin-polarised): 85 s (bands at 16 k-points) and 1.9 min (bands at 46 k-points) on 16 vCPUs (AMD EPYC).", "Together these used 11 vCPU-hours."]}}